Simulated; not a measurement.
{"formula": "MoS2", "space_group": "R3m", "property": "point defect", "of": {"defect": "S vacancy", "site": ["S", "3a", 0, 0, 0.417]}, "method": {"name": "HSE06 supercell at one k-point, with the atoms relaxed from where r²SCAN+rVV10 left them after a search in PBEsol, and corrected for its size, with r²SCAN+rVV10's changes of energy in a larger supercell of 96 atoms", "program": "VASP 6.6.1, with our DFT code for the band gap and the permittivities, our DFT code for the step to the valence-band top and the gap's change on relaxing, and pydefect 0.10.1 for the correction", "known_error": "Seven anion vacancies' levels were 0.5 eV from measured ones on average; those tests had no larger supercell and no relaxation in the hybrid. Any check of this hybrid's levels against measurement, here or in the notes, used r²SCAN's step from the supercell's highest filled level to the valence-band top. None was repeated with the hybrid's own step, which is used here. That step is calculated in our DFT code, and is taken to be the same in VASP."}, "notes": ["An element's sites are numbered in the order in which the structure lists them."], "caution": "The crystal's structure or ground state is in some doubt; see the notes after the results.", "values": {"host_band_gap_eV": 1.28, "stable_charges": [0, -1], "transition_levels": [{"charges": "0/-1", "above_valence_band_eV": 0.75, "below_conduction_band_eV": 0.54}], "capture_of_a_carrier": {"charge_before": -1, "captures": "hole", "zero_phonon_line_eV": 0.75, "relaxation_energy_eV": 0.1, "mean_phonon_energy_meV": 27, "huang_rhys_factor": null, "classical_barrier_to_nonradiative_capture_eV": null, "emission_peak_if_radiative_eV": 0.65, "emission_width_at_300_K_eV": 0.17}}, "structure": {"cell": {"a": 3.175, "c": 18.582}, "sites": [["Mo", "3a", 0, 0, 0], ["S", "3a", 0, 0, 0.2497], ["S", "3a", 0, 0, 0.417]], "relaxed_in": "r²SCAN+rVV10", "starting_structure": "a measured one from the Crystallography Open Database"}, "ground_state": {"method": "r²SCAN+rVV10", "program": "our DFT code", "energy_above_hull_meV_per_atom": 0, "magnetic_order": "none"}, "notes_on_the_results": {"notes": ["Charges from +2 to −4 were calculated, in a supercell of 48 atoms whose images lie 9.6 Å apart. There, at one mean-value k-point, away from Γ, VASP relaxed 28 defect structures with PBEsol, and then, with r²SCAN+rVV10, the best at each charge that the defect held. A relaxation stops, often at its first step in the second functional, once it is predicted to gain under 4 meV more in the first or 8 meV in the second, and that gain is counted. One that runs out of steps may have up to 50 meV left. The size correction (after Kumagai and Oba) uses a static permittivity of 5.9 to 15.0 by axis. Each of two sites of S had its own search through the charges. The numbers here are for the site S2, on which the defect costs least in r²SCAN+rVV10, to within 0.1 eV, in mid-gap.", "VASP then relaxed the perfect cell and five of the defect's structures in HSE06, on the same lattice but without dispersion forces. The perfect cell's atoms moved by up to 0.02 Å, which gained 0.16 eV, and the defect's structures were given the same moves beforehand. The valence-band top is the perfect cell's highest level, moved by HSE06's own step from its k-point to the true top. The gap of 1.28 eV is HSE06's by our DFT code on r²SCAN's structure, less the 0.14 eV by which relaxing narrowed it in the crystal's own cell. The step from the perfect cell's highest filled level to the valence-band top is 0.59 eV, by two HSE06 runs in our DFT code: the relaxed perfect supercell at its one k-point, and the crystal's own cell on a k-mesh, with its atoms given that part of the supercell's moves which keeps the crystal's symmetry. Having only one k-point shifts that level, usually downwards through the exact exchange, and counting the step from it cancels that error.", "With r²SCAN+rVV10, VASP also relaxed the states that are stable or nearly so in a larger supercell, of 96 atoms whose images lie 12.7 Å apart, and corrected them likewise. That changed their energies by +0.08 eV at 0, +0.16 eV at −1 and +0.32 eV at −2. HSE06 wasn't run in that cell, and its energies at those charges are given the same changes.", "As the Fermi level rises through the gap, the defect's charge goes from 0 to −1. (0/−1) lies 0.75 eV above the valence-band top and 0.54 eV below the conduction-band bottom. No positive state was found to be stable in the gap.", "Counting from the valence-band top, the study from r²SCAN+rVV10's energies, in HSE06's gap of 1.42 eV on r²SCAN's structure, has (0/−1) at 0.94 eV.", "At a charge of 0, its 3 nearest Mo (at first 2.39 Å away) move by under 0.05 Å on average. At a charge of −1, with one unpaired electron and 84% of the atoms' spin on three Mo, its 3 nearest Mo (at first 2.39 Å away) move about 0.05 Å outwards.", "The defect's own relaxation in HSE06 gained 0.00 eV at 0, 0.03 eV at −1, 0.01 eV at −2, 0.01 eV at −3 and 0.02 eV at −4.", "At a charge of −1 the defect can capture a hole from the valence-band top, which frees 0.75 eV. The atoms then move, by 1.2 amu^½ Å in mass-weighted distance, and give 0.10 eV to phonons, so the emission peaks at 0.65 eV. By the forces that set off that motion, the phonons' mean energy is 27 meV. That makes the band 0.12 eV wide at half its height in the cold, and 0.17 eV at 300 K. The classical barrier to capture and the Huang–Rhys factor are too sensitive to the small forces that were left on the initial structure to be given. Any error in HSE06's gap passes into these energies. Stiff modes rule the phonons' mean energy, so a Huang–Rhys factor made from it would be a lower bound. In our one test, HSE06 put the emission of C in GaN 0.6 eV too low.", "The levels on the other site are only for information, and are from r²SCAN+rVV10's energies in the first supercell, counted from HSE06's valence-band top. On S1 it costs 0.02 eV less in mid-gap, and has (0/−1) at 0.87 eV; (−1/−2) at 1.35 eV.", "The remaining notes are on the crystal's structure and ground state.", "At its size, the gap in r²SCAN+rVV10 is typically 20 to 40% too narrow, by our tests, and can be under half the real one."]}, "run_times": {"this_property": ["Our DFT code, r²SCAN single point, 2 runs (3 atoms): 2 s (196 k-points) and 3 s (722 k-points) on 4 vCPUs (AMD EPYC).", "Our DFT code, r²SCAN single point with band energies, 3 runs (3 atoms): from 6 s (196 k-points, bands at 38 k-points) to 9 s (196 k-points, bands at 151 k-points) on 4 vCPUs (AMD EPYC), summing to 23 s.", "Our DFT code, HSE06 single point with band energies (3 atoms, 432 k-points, bands at 2 k-points): 18 s on 16 vCPUs (AMD EPYC).", "Our DFT code, r²SCAN DFPT Γ-point phonons, permittivity and Born charges with their ground state (3 atoms, 338 k-points, further k-points of its own for the field's response): 28 s on 4 vCPUs (AMD EPYC).", "pydefect, finite-size charge corrections, 39 runs: 2 to 3 s each on 4 vCPUs, summing to 86 s.", "Our DFT code, HSE06 single point of the perfect supercell for the step to the valence-band top (48 atoms, 1 k-point): 14 s on 16 vCPUs (Intel Xeon).", "Our DFT code, HSE06 single point with band edges, on the relaxed atoms, for the step to the valence-band top (3 atoms, 324 k-points): 12 s on 16 vCPUs (Intel Xeon).", "Our DFT code, HSE06 single point with band edges for the step to the valence-band top (3 atoms, 324 k-points): 8 s on 16 vCPUs (Intel Xeon).", "Its runs, timed or not, include those on the perfect crystal, and the semilocal search for the defect's structures."]}}